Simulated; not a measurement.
{"formula": "CaGa2O4", "space_group": "Pnma", "property": "electric field gradients and quadrupole couplings", "method": {"name": "r²SCAN", "program": "dft", "known_error": "In our tests on 74 crystals, 83 quadrupole couplings of various elements lay typically 10% from the measured ones, and within 25% four times in five, though small ones can be far off."}, "notes": ["The gradients are for atoms at rest. Vzz is the tensor's principal value of largest size. A coupling is the size of eQVzz/h, for the isotope's tabulated quadrupole moment Q (Stone, IAEA, INDC(NDS)-0833, 2021). A site's number counts its element's sites in the structure's order.", "The remaining notes are on the crystal's structure and ground state.", "A real form can lie above another if it is made at high pressure or temperature. DFT can also misrank two forms, as r²SCAN puts rutile above anatase, and hcp Co above bcc.", "The gap in r²SCAN is typically 20 to 30% too narrow, by our tests."], "values": {"sites": {"Ca": {"Vzz_1e21_V_per_m2": -1.62, "asymmetry": 0.33, "isotope": "43Ca", "quadrupole_coupling_size_MHz": 1.6, "highest_NQR_line_MHz": 0.34}, "Ga1": {"Vzz_1e21_V_per_m2": -3.43, "asymmetry": 0.5, "Vzz_axis": "along c (towards a neighbouring O)", "isotope": "69Ga", "quadrupole_coupling_size_MHz": 14.2, "highest_NQR_line_MHz": 7.38}, "Ga2": {"Vzz_1e21_V_per_m2": -1.73, "asymmetry": 0.54, "Vzz_axis": "along b", "isotope": "69Ga", "quadrupole_coupling_size_MHz": 7.14, "highest_NQR_line_MHz": 3.74}, "O1": {"Vzz_1e21_V_per_m2": -2.85, "asymmetry": 0.58, "isotope": "17O", "quadrupole_coupling_size_MHz": 1.76, "highest_NQR_line_MHz": 0.499}, "O2": {"Vzz_1e21_V_per_m2": -4.91, "asymmetry": 0.2, "isotope": "17O", "quadrupole_coupling_size_MHz": 3.04, "highest_NQR_line_MHz": 0.905}, "O3": {"Vzz_1e21_V_per_m2": -3.62, "asymmetry": 0.09, "isotope": "17O", "quadrupole_coupling_size_MHz": 2.24, "highest_NQR_line_MHz": 0.671}, "O4": {"Vzz_1e21_V_per_m2": -5.99, "asymmetry": 0.44, "isotope": "17O", "quadrupole_coupling_size_MHz": 3.71, "highest_NQR_line_MHz": 1.07}}}, "structure": {"cell": {"a": 9.115, "b": 2.984, "c": 10.565}, "sites": [["Ca", "4c", 0.2426, 0.25, 0.1547], ["Ga", "4c", 0.0645, 0.25, 0.3885], ["Ga", "4c", 0.0821, 0.25, 0.8959], ["O", "4c", 0.0818, 0.25, 0.5721], ["O", "4c", 0.2958, 0.25, 0.8394], ["O", "4c", 0.3824, 0.25, 0.5222], ["O", "4c", 0.4732, 0.25, 0.2836]], "relaxed_in": "r²SCAN", "starting_structure": "a calculated one from the Materials Project"}, "ground_state": {"method": "r²SCAN", "program": "dft", "energy_above_hull_meV_per_atom": 8, "magnetic_order": "none"}, "notes_on_the_results": {"notes": ["By Löwdin's projections, Ga1's p orbital along the axis of Vzz holds 0.45 electrons, and the two across it 0.43 each on average; Ga2's p orbital along the axis of Vzz holds 0.43 electrons, and the two across it 0.44 each on average. These counts move charge from anions to cations, so they compare only between sites with like neighbours, and to about 0.03 electron. In our tests an imbalance of under 0.2 electron followed the gradient poorly.", "The remaining notes are on the crystal's structure and ground state.", "The crystal lies 8 meV per atom above another structure of this formula, a measured one (COD 2002270) in space group Pna2_1."]}, "run_times": {"this_property": ["r²SCAN single point with electric field gradients (28 atoms, 132 k-points): 8 s on 16 vCPUs (AMD EPYC).", "r²SCAN single point (28 atoms, 132 k-points): 13 s on 16 vCPUs (AMD EPYC).", "Together these used 5.6 vCPU-minutes."]}}